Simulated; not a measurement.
{"formula": "Cs2ScPu3O12", "space_group": "R-3m", "property": "refractive index and optical absorption", "method": {"name": "r²SCAN by independent particles, moved to HSE06's gap, without excitons, local fields, phonons or spin–orbit coupling", "program": "dft", "known_error": "We have no test on magnets, and in our tests on 54 other crystals with direct gaps over 1.2 eV, it missed the refractive index measured below the gap by 3% on average."}, "notes": ["Spin–orbit coupling, which is left out, splits a partly filled f shell, and may change the gap and this spectrum markedly.", "The onsets share the error of HSE06's gap. We have no test on such magnets, and in our tests on four magnetic dioxides of actinides HSE06 missed the measured gap by 0.3 eV on average.", "The remaining notes are on the crystal's structure and ground state.", "A partly filled 5f shell has several states in r²SCAN, and a calculation can end in one that is up to 0.1 eV per atom above the lowest, with another gap and another ranking of the magnetic orders.", "r²SCAN puts the filled 5f levels of plutonium too high and the empty ones too low, so the real gap may be much wider than r²SCAN's, as it was by 1.5 to 2 eV in our tests of three dioxides.", "With spin–orbit coupling a gap in r²SCAN is usually too narrow, so it needn't be nearer the real one than the gap without.", "r²SCAN can choose the wrong magnetic order, or give one to a crystal that really has none."], "caution": "Some of these results are doubtful; see the notes after them.", "values": {"refractive_index_at_long_wavelengths": 2.16, "electronic_permittivity": 4.65, "refractive_index_at_589_nm": 2.33, "refractive_index_at_589_nm_by_polarisation": {"across c": 2.41, "along c": 2.18}, "birefringence_at_long_wavelengths": 0.156, "birefringence_at_589_nm": 0.353, "abbe_number": null, "onset_of_direct_absorption_at_1_per_μm_eV": 2.56, "onset_above_band_gap_eV": 0.08, "onset_of_direct_absorption_at_10_per_μm_eV": 2.63, "direct_absorption_at_589_nm_per_μm": 0, "efficiency_of_an_ideal_solar_cell_0.5_μm_thick_by_direct_absorption_percent": 11.3}, "structure": {"cell": {"a": 7.874, "c": 17.954}, "sites": [["Cs", "6c", 0, 0, 0.3744], ["Sc", "3a", 0, 0, 0], ["Pu", "9d", 0.5, 0, 0.5], ["O", "18h", 0.1271, 0.8729, 0.1913], ["O", "18h", 0.1272, 0.8728, 0.9351]], "relaxed_in": "r²SCAN", "starting_structure": "a calculated one from the Alexandria database"}, "ground_state": {"method": "r²SCAN", "program": "dft", "energy_above_hull_meV_per_atom": 48, "magnetic_order": "ferrimagnetic"}, "notes_on_the_results": {"notes": ["Every transition is moved up by 1.58 eV, which makes the least direct gap 2.48 eV, as in HSE06. That is also its band gap.", "The transition across r²SCAN's least direct gap, at Γ, is forbidden or nearly so: its Kane energy 2|p|²/m is under 0.01 eV. No transition at that point up to 3.0 eV higher has a mean Kane energy of 1 eV.", "Some polarisation reaches 1 per μm at 2.55 eV, and at 3.34 eV all of them do, a spread of 0.80 eV. By axis, it is first reached at 2.55 eV across c and 2.68 eV along c.", "Up to 9 eV, the mean ε₂, smoothed by 0.1 eV, has peaks of 2.5 at 2.7 eV, 4.1 at 4.1 eV and 4.3 at 7.2 eV.", "The mean index rises by 0.4414 from 656 to 486 nm, for an Abbe number of 3.0, which doesn't count, since the crystal absorbs at or near those wavelengths.", "Sunlight (AM1.5G) offers 6.4 mA/cm² above the band gap of 2.48 eV, of which a film 500 nm thick on a mirror, with no reflection at its front, absorbs 5.6. With only the radiative loss of a perfect absorber with that gap, a film's efficiency would be 11.3%. That is as uncertain as the absorption near the edge.", "The shift exceeds the gap that it corrects, so the strength of the absorption near the edge is uncertain. Where that absorption is strong, the index is uncertain too, even at long wavelengths. In a magnet one shift for all transitions is crude, and those within an ion's own shell, which colour many such crystals, are missing. Its magnetic order, with its orbitals, has less symmetry than the given structure, and so adds to any difference between polarisations. Domains, or warmth, would average that part out. With Pu, spin–orbit coupling could lower the edge by anything from almost nothing to about 1.2 eV, and no value from this spectrum is corrected for that. If p, d or f levels of Pu form a band edge, spin–orbit coupling mixes them, which can brighten a weak or forbidden transition, though not one that parity forbids, and can shrink the spread between polarisations. r²SCAN misplaces the f levels of Pu, so the transitions from or to them are unreliable.", "The order of its spins splits polarisations that the given structure makes alike, so the spread of the onsets is unsure, and the birefringence may owe something to that order.", "The remaining notes are on the crystal's structure and ground state.", "The ground state's moments on plutonium are the spins alone, without the orbital moments that spin–orbit coupling brings. The real moments on plutonium, and their order, may be quite different, or they may vanish.", "In its magnetic order, a distortion strains the crystal by up to 0.8% and shifts atoms by up to 0.09 Å, which is averaged out in the structure that is given."]}, "run_times": {"this_property": ["HSE06 single point with band energies, 2 runs (18 atoms, 3×3×3 k-mesh, bands at 8 k-points, spin-polarised): 7.4 to 9.1 min each on 16 vCPUs (Intel Xeon).", "PBEsol+U single point, 2 runs (18 atoms, 2×2×2 k-mesh, spin-polarised): 24 to 28 s each on 4 vCPUs (Intel Xeon).", "PBEsol+U search for the lowest filling of the orbitals (18 atoms, 2×2×2 k-mesh, spin-polarised, light settings): 2.1 min on 4 vCPUs (Intel Xeon).", "r²SCAN single point with independent-particle optics, 2 runs (18 atoms, 5×5×5 k-mesh, spin-polarised): 95 s (1 k-point for the optics, 66 empty bands) and 13 min (105 empty bands, k·p interpolation between the k-points) on 16 vCPUs (Intel Xeon).", "Together these used 8.4 vCPU-hours."]}}